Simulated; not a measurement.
{"formula": "Nb3Au", "space_group": "P4/mmm", "property": "orbital make-up of the electronic states", "method": {"name": "r²SCAN, with Löwdin's projections of the states", "program": "our DFT code", "known_error": "In our tests on 61 crystals, our DFT code and VASP agreed within 0.05 eV on a centre and 1 point on a share nine times in ten, but another choice of orbitals often changes a share by 10 to 60% of itself, and typically moves a centre by 0.1 eV, or by 0.3 for an early metal's d and 0.7 for a metal's p."}, "notes": ["Our DFT code projects the states on free atoms' orbitals, made orthogonal by Löwdin's method, and our own script averages over energy, so counts and shares are approximate.", "A shell's centre is the mean energy of the middle 80% of its filled states, over all its element's atoms, and its marks are the means around their 10% and 90% points. Its count includes its share of the bonds, so a formally empty shell has one too.", "Energies are from the Fermi level, and states are counted down to −12 eV, or −17 for Nb 4d. A shell may have gaps between its marks, so its centre is a mean and needn't be a level. Weight in a distant band can pull a mark far out, and the centre too.", "Densities of states are of both spins, and are converged to about 5%, except beside narrow peaks and in dips. Those at the Fermi level are averaged over about 0.1 eV, so beside a steep edge they take in its tail.", "The rest of the states lies in shells that aren't named, such as most elements' outer s, or in no orbital, as between the atoms. Most metals' empty p shells aren't projected on, so their neighbours' counts and shares take in part of that weight.", "These states are calculated without spin–orbit coupling, which would split Au 5d."], "structure": {"cell": {"a": 3.38, "c": 6.242}, "sites": [["Nb", "1a", 0, 0, 0], ["Nb", "2h", 0.5, 0.5, 0.2383], ["Au", "1b", 0, 0, 0.5]], "relaxed_in": "r²SCAN", "starting_structure": "a calculated one from the Alexandria database"}, "values": {"filled_shells": {"Nb 4d": {"electrons_per_atom": 4.3, "centre_eV": -1.95, "lower_mark_eV": -4.8, "upper_mark_eV": -0.5}, "Au 5d": {"electrons_per_atom": 9.5, "centre_eV": -5.33, "lower_mark_eV": -6.0, "upper_mark_eV": -3.3}}, "states_at_the_fermi_level_per_eV_per_atom": 0.83, "mean_states_per_eV_per_atom_in_ranges_from_the_fermi_level": {"−1.5 to 0 eV": 1.04, "−0.3 to 0 eV": 0.85, "0 to 0.3 eV": 0.99, "0 to 1.5 eV": 0.79}, "shares_at_the_fermi_level_percent": {"Nb 4d": 79, "Au 5d": 5, "the rest": 16}, "states_at_the_fermi_level_per_eV_per_atom_of_its_element": {"Nb 4d": 0.88, "Au 5d": 0.17}}, "ground_state": {"method": "r²SCAN", "program": "our DFT code", "energy_above_hull_meV_per_atom": 45, "magnetic_order": "none"}, "notes_on_the_results": {"notes": ["Within 1.5 eV of the Fermi level the density of states, per eV and atom and averaged over about 0.1 eV, is highest (1.50) at −1.30 eV. It stays above half of that from −2.88 to +0.38 eV, which reaches beyond those 1.5 eV. Within 1.5 eV of the Fermi level it is lowest (0.49) at +0.55 eV.", "The remaining notes are on the crystal's structure and ground state.", "Another structure of this formula, a measured one (COD 1510254) in space group Pm-3n, lies 39 meV per atom below the crystal."]}, "run_times": {"this_property": ["Our DFT code, r²SCAN single point with density of states (4 atoms, 726 k-points, 3,971-point k-mesh for the density of states): 34 s on 4 vCPUs (Intel Xeon)."]}}